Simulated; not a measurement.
{"formula": "Sr3Ga3SbSi2O14", "space_group": "P321", "property": "point defect", "of": {"defect": "Sr vacancy"}, "method": {"name": "HSE06 supercell at one k-point, with the atoms held where r²SCAN left them after a search in PBEsol, and corrected for its size", "program": "VASP 6.6.1, with our DFT code for the band gap and the permittivities, and pydefect 0.10.1 for the correction", "known_error": "This sort of defect wasn't checked systematically, but donors' levels deeper than 0.1 eV were 0.3 eV from measured ones on average, and anion vacancies' 0.5 eV; it binds localised holes less deeply than our study in r²SCAN, by up to 2 eV in the widest gaps."}, "notes": ["Charges from +4 to −2 were calculated, in a supercell of 69 atoms whose images lie 9.7 Å apart. There, at one mean-value k-point, away from Γ, VASP relaxed 47 defect structures with PBEsol, and then, with r²SCAN, the best at each charge that the defect held. A relaxation stops, often at its first step in the second functional, once it is predicted to gain under 4 meV more in the first or 8 meV in the second, and that gain is counted. One that runs out of steps may have up to 50 meV left. The size correction (after Kumagai and Oba) uses a static permittivity of 10.7 to 16.2 by axis.", "VASP then ran HSE06 on four of the defect's structures and on the perfect cell, with the atoms held. Those are the states that were stable in r²SCAN or might become so, and the hybrid hasn't tested any other charge. The valence-band top is the perfect cell's highest level, moved by r²SCAN's step from its k-point to the true top, and the gap of 5.5 eV is HSE06's by our DFT code. These values leave out spin–orbit coupling, which hardly changes the ground state's gap.", "Only the nearest neighbours are listed, so longer bonds may be left out.", "The remaining notes are on the crystal's structure and ground state.", "The gap in r²SCAN is typically 20 to 30% too narrow, by our tests."], "caution": "Some of these results are doubtful; see the notes after them.", "values": {"host_band_gap_eV": 5.51, "stable_charges": null, "transition_levels": [{"charges": "+1/0", "above_valence_band_eV": null, "below_conduction_band_eV": null}, {"charges": "0/-2", "above_valence_band_eV": null, "below_conduction_band_eV": null}]}, "structure": {"cell": {"a": 8.286, "c": 5.091}, "sites": [["Sr", "3e", 0.4324, 0, 0], ["Ga", "3f", 0.7493, 0, 0.5], ["Sb", "1a", 0, 0, 0], ["Si", "2d", "1/3", "2/3", 0.4674], ["O", "2d", "1/3", "2/3", 0.7812], ["O", "6g", 0.094, 0.2223, 0.7711], ["O", "6g", 0.1681, 0.6952, 0.3348]], "relaxed_in": "r²SCAN", "starting_structure": "a calculated one from the Materials Cloud three-dimensional crystals database, as copied in the data set Massive Atomic Diversity"}, "ground_state": {"method": "r²SCAN", "program": "our DFT code", "energy_above_hull_meV_per_atom": 0, "magnetic_order": "none"}, "notes_on_the_results": {"notes": ["The study in r²SCAN has these doubts. The closed shell at a charge of 0 came out unstable beside a stable open one, from whose structure it wasn't started. So a lower form or spin of it may have been missed, and its energy and levels aren't settled. By this method a hole also traps itself in the perfect crystal, by 1.07 eV, so no more than the rest of its depth binds it to the defect. The hybrid ran only on its structures, so a level beside a charge of 0 isn't settled here either.", "As the Fermi level rises through the gap, the defect's charge seems to go from +1 to 0, then −2. (+1/0) isn't settled, and came out 0.83 eV above the valence-band top and 4.68 eV below the conduction-band bottom. (0/−2) isn't settled, and came out 1.45 eV above the valence-band top and 4.06 eV below the conduction-band bottom. It takes more than one electron at once (negative U), and there the charge −1 lies 0.14 eV higher.", "Counting from the valence-band top, the study from r²SCAN's energies, in the same gap, has (+1/−1) unsettled at 0.93 eV; (−1/−2) at 2.00 eV. That study's energy at a charge of −1 isn't plain r²SCAN's, whose self-interaction tends to spread a carrier. The trapped hole's energy is taken from its orbital, as calculated in the same structure without that carrier. Not all of that study's levels are settled.", "At a charge of −2, its 8 nearest O (at first 2.52 to 2.92 Å away) move by 0.1 to 0.3 Å outwards. At a charge of 0, one O atom nearby moves 1.9 Å towards the site, and then has 1 Si at 1.60 Å and 1 Ga at 1.88 Å, while one other O atom moves 1.8 Å, and two O have formed a bond of 1.51 Å. At a charge of +1, with one unpaired electron and 81% of the atoms' spin on two O, one O atom nearby moves 1.0 Å, and then has 1 O at 1.40 Å, while 3 other O atoms move 0.5 to 0.9 Å.", "At a charge of +1, HSE06 leaves a force of 2.6 eV/Å, net of any in the perfect cell, on an atom, so that state might gain up to some tenths of an eV by relaxing. With self-interaction taken out, the study in r²SCAN traps a hole 2.00 eV from the valence-band top, at a charge of −1. Methods can differ by half an eV or more on such a carrier, even on one structure.", "At a charge of +4 and 0 at least one starting structure didn't settle, or rearranged the whole cell, and is left out. At a charge of 0 or above, the vacancy's holes can bond the anions around it in many ways. So further starting structures brought those anions together, or moved one towards the empty site. The most promising new structures, if any, were also relaxed in r²SCAN, and count where it finds them clearly lower. A still lower one isn't ruled out.", "HSE06 often makes so wide a gap too narrow, by a few tenths of an eV or, in the widest, by over 2 eV, so levels may lie further from one edge or both than is given, and one just inside the true gap may be missed."]}, "run_times": {"this_property": ["Our DFT code, r²SCAN single point (23 atoms, 36 k-points): 17 s on 4 vCPUs (AMD EPYC).", "Our DFT code, HSE06 single point with band energies (23 atoms, 36 k-points, bands at 2 k-points): 90 s on 16 vCPUs (AMD EPYC).", "Our DFT code, r²SCAN single point with band energies (23 atoms, 72 k-points, bands at 4 k-points): 17 s on 4 vCPUs (AMD EPYC).", "Our DFT code, r²SCAN DFPT Γ-point phonons, permittivity and Born charges with their ground state (23 atoms, 36 k-points, further k-points of its own for the field's response): 61 s on 16 vCPUs (AMD EPYC).", "pydefect, finite-size charge corrections, 50 runs: 2 to 3 s each on 4 vCPUs, summing to 1.8 min.", "Its runs, timed or not, include those on the perfect crystal, and the semilocal search for the defect's structures."]}}